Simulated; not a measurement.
{"formula": "Ba5Sb2", "space_group": "C2/c", "property": "band gap", "method": {"name": "HSE06, without phonons or spin–orbit coupling, but for the values that name the coupling", "program": "dft", "known_error": "We have no test on such magnets, and in our tests on 44 magnetic insulators of 3d metals HSE06 missed the measured gap by 0.7 eV on average."}, "notes": ["The least direct gap is taken within one spin.", "HSE06's band edges were sought on its k-mesh, at points where the ground state's bands lie at or near their edges, and where its own levels pointed to a narrower gap. So a place that symmetry doesn't fix is usually taken from those bands, and is only rough.", "That is with the moments along c, and is only an estimate, since a magnet's band edges may be other states in the two methods.", "Coordinates of k are in the reciprocal axes of the conventional cell.", "The remaining notes are on the crystal's structure and ground state.", "r²SCAN+rVV10 can choose the wrong magnetic order, or give one to a crystal that really has none."], "caution": "The crystal's structure or ground state is in some doubt; see the notes after the results.", "values": {"band_gap_eV": 0.17, "gap_type": "indirect, but nearly direct", "valence_top_at": "near k = (0.12, 0.15, −0.28)", "conduction_bottom_at": "near k = (0.17, 0.01, −0.47)", "least_direct_gap_eV": 0.18, "least_direct_gap_at": "near k = (0.21, 0.01, −0.43)", "band_gap_with_spin_orbit_eV": 0.16, "sizes_of_the_largest_moments_within_atomic_spheres_μB": {"Ba": 0.12}}, "structure": {"cell": {"a": 18.626, "b": 7.759, "c": 9.26, "beta": 97.64}, "sites": [["Ba", "4e", 0, 0.1036, 0.25], ["Ba", "8f", 0.088, 0.3864, 0.9247], ["Ba", "8f", 0.2219, 0.0828, 0.3206], ["Sb", "8f", 0.1067, 0.1888, 0.5869]], "relaxed_in": "r²SCAN+rVV10", "starting_structure": "a calculated one from the Alexandria database"}, "ground_state": {"method": "r²SCAN+rVV10", "program": "dft", "energy_above_hull_meV_per_atom": 25, "band_gap_eV": 0.13, "band_gap_with_spin_orbit_eV": 0.12, "magnetic_order": "ferrimagnetic", "kind_of_order_is_decided_in_this_method": false}, "notes_on_the_results": {"notes": ["At their nearest, the two edges' k-points lie 0.17 Å⁻¹ apart.", "Both edges belong to the spin of the positive moments.", "The gap with spin–orbit coupling is HSE06's, less the 0.01 eV that the coupling takes from the gap in r²SCAN+rVV10 on this structure.", "The coupling changes the ground state's gap by at most a third, and on average narrows its direct gaps by under a third of the least one, so the bands are taken not to be inverted by it.", "The remaining notes are on the crystal's structure and ground state.", "The magnetic order is undecided, since a rougher run with opposed spins, which are slight within the atomic spheres, ended near or below parallel spins and wasn't followed up.", "In its magnetic order, a distortion shifts atoms by up to 0.04 Å, which is averaged out in the structure that is given."]}, "run_times": {"this_property": ["HSE06 single point with band energies, 3 runs (14 atoms, 15 k-points, spin-polarised): from 82 s (bands at 11 k-points) to 2.2 min (bands at 17 k-points) on 32 vCPUs (AMD EPYC), summing to 5.4 min."]}}